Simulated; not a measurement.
{"formula": "Cs2LuP2S7", "space_group": "C2", "property": "refractive index and optical absorption", "method": {"name": "r²SCAN+rVV10 by independent particles, moved to HSE06's gap, without excitons, local fields, phonons or spin–orbit coupling", "program": "dft", "known_error": "In our tests on 54 crystals with direct gaps over 1.2 eV, it missed the refractive index measured below the gap by 3% on average, while Abbe numbers were about a quarter too high, and absorption near the edge was often only half the measured."}, "notes": ["Local fields, which are strong in a molecule or a molecular ion, would lower the index most along its bonds, and can halve the birefringence.", "The onsets share the error of HSE06's gap. In our tests on 150 semiconductors to which it gave 1 to 4 eV, HSE06 missed the measured gap by 0.3 eV on average, and was up to about 1 eV too narrow in ionic ones.", "Coordinates of k are in the reciprocal axes of the conventional cell.", "The remaining notes are on the crystal's structure and ground state.", "The gap in r²SCAN+rVV10 is typically 20 to 30% too narrow, by our tests."], "structure": {"cell": {"a": 20.744, "b": 6.805, "c": 9.606, "beta": 110.36}, "sites": [["Cs", "4c", 0.03, 0, 0.2655], ["Cs", "4c", 0.2079, 0.4961, 0.3514], ["Lu", "4c", 0.1586, 0.5187, 0.8448], ["P", "4c", 0.0518, 0.5012, 0.4886], ["P", "4c", 0.1649, 0.9806, 0.0417], ["S", "4c", 0.0329, 0.4983, 0.2712], ["S", "4c", 0.1028, 0.2658, 0.6086], ["S", "4c", 0.1007, 0.7455, 0.6008], ["S", "4c", 0.1019, 0.7428, 0.0124], ["S", "4c", 0.109, 0.2336, 0.9937], ["S", "4c", 0.2251, 0.9234, 0.9165], ["S", "4c", 0.2332, 0.9932, 0.2559]], "relaxed_in": "r²SCAN+rVV10", "starting_structure": "a guess, made by putting other elements into another crystal's structure, and relaxing or resizing it with learned potentials"}, "values": {"refractive_index_at_long_wavelengths": 2.16, "electronic_permittivity": 4.65, "refractive_index_at_589_nm": 2.24, "refractive_index_at_589_nm_by_polarisation": {"at 24° from a": 2.17, "along b": 2.25, "at 45° from c": 2.29}, "birefringence_at_long_wavelengths": 0.105, "birefringence_at_589_nm": 0.124, "abbe_number": 20, "onset_of_direct_absorption_at_1_per_μm_eV": 3.6, "onset_above_band_gap_eV": 0.27, "onset_of_direct_absorption_at_10_per_μm_eV": 4.51, "direct_absorption_at_589_nm_per_μm": 0, "efficiency_of_an_ideal_solar_cell_0.5_μm_thick_by_direct_absorption_percent": 1.1}, "ground_state": {"method": "r²SCAN+rVV10", "program": "dft", "energy_above_hull_meV_per_atom": 0, "magnetic_order": "none"}, "notes_on_the_results": {"notes": ["Every transition is moved up by 0.74 eV, which makes the least direct gap 3.35 eV, as in HSE06. The band gap in HSE06 is 3.33 eV, and without phonons nothing is absorbed between the two.", "The transition across r²SCAN+rVV10's least direct gap, at a point near k = (0.63, 0, −0.57), is weak: its Kane energy 2|p|²/m is 0.06 eV, as a mean over polarisations. The first transition at that point whose mean Kane energy is 1 eV or more lies 1.53 eV higher.", "Some polarisation reaches 1 per μm at 3.47 eV, and at 3.94 eV all of them do, a spread of 0.47 eV. The first polarisation lies along b and the last at 28° from c, 90° apart.", "Up to 10 eV, the mean ε₂, smoothed by 0.1 eV, has peaks of 5.9 at 6.8 eV and 6.5 at 8.5 eV."]}, "run_times": {"this_property": ["HSE06 single point with band energies (24 atoms, 16 k-points, bands at 6 k-points): 51 s on 32 vCPUs (Intel Xeon).", "r²SCAN+rVV10 single point with independent-particle optics (24 atoms, 36 k-points, 219 bands, k·p interpolation between the k-points): 28 s on 16 vCPUs (AMD EPYC).", "r²SCAN+rVV10 single point with independent-particle optics (24 atoms, 36 k-points, 1 k-point for the optics, 60 empty bands): 78 s on 16 vCPUs (Intel Xeon).", "Together these used 55 vCPU-minutes."]}}